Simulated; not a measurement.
{"material": "amorphous Ta₅₁Si₂₉La₁₅Hf₅ oxide", "family": "amorphous high-κ oxides", "design": {"base": "Ta", "second": "Si", "second_percent": 29, "third": "Hf", "third_percent": 5, "fourth": "La", "fourth_percent": 15, "nitrogen": 0}, "nominal_atomic_percent": {"Hf": 1.57, "La": 4.72, "O": 68.55, "Si": 9.12, "Ta": 16.04}, "method": "One cell of this glass, which learned potentials quenched from the melt and DFT then relaxed. One cell's values scatter about the glass's. Springs kept the hot anions from pairing. So fast a quench leaves more disorder than a real glass has, and the composition may really crystallise or unmix. VASP then calculated the cells in r²SCAN+rVV10 at one k-point, without spin. A cell counts as relaxed if no force is over 0.15 eV/Å. A learned potential proposes how the ions follow a strain or a field, and directions in which it slides are pinned. That can leave one cell's modulus a fifth too high. The moduli are Voigt's averages, an upper bound. Neighbours are counted within 1.32 times the cation's usual distance to its three nearest anions, and their means are over the cations. The mean bond length averages each kind of bond's median. The formation energy is from the elements' crystals and molecules, whose runs had their own cutoff and k-meshes, with no correction. The electrons' responses are plain r²SCAN's. The spectrum is of independent electrons on a finer mesh, with the empty bands raised by HSE06's shift. Tauc's line is fitted where α is 30,000 to 200,000 per cm, and no gap is given where it ends well below the cells' lowest transitions. The index is at 633 nm, from ε∞ in a finite field, with that spectrum's dispersion.", "check_against_measurements": {"summary": "Against measurements on dense films and bulk glasses of oxides and oxynitrides, this method's mean error, and its root-mean-square error in a change, were: density 1% low and 5% (45 cases); Young's modulus 18% low and 21% (29 cases); index 1% high and 3% (34 cases); dielectric constant κ 3% low and 37% (76 cases); Tauc gap 13% low and 23% (31 cases, and 1 with no value). Over amorphous materials of all sorts, they were 1% high and 2% for 50 bond lengths, and 1% high and 13% for 53 coordination numbers. No formation energy or thermal conductivity was compared.", "properties": {"density": {"bar": "met", "least_change_taken_as_resolved": "12%"}, "Young's modulus": {"bar": "missed, with an error in a change of 21% (23% among films), against a bar of 11% and 64% for predicting no change", "least_change_taken_as_resolved": "26%"}, "refractive index": {"bar": "missed, with an error in a change of 4.1% among films, against a bar of 3.5% and 19% for predicting no change", "least_change_taken_as_resolved": "7%"}, "dielectric constant κ": {"bar": "missed, with an error in a change of 37% (45% among films), against a bar of 15% and 90% for predicting no change", "least_change_taken_as_resolved": "57%"}, "Tauc gap": {"bar": "missed, with an error in a change of 23%, against a bar of 9% and 39% for predicting no change", "least_change_taken_as_resolved": "26%"}, "mean bond length": {"bar": "missed, with an error in a change of 2.7% among films, against a bar of 2% and 22% for predicting no change", "least_change_taken_as_resolved": "4%"}, "mean coordination number": {"bar": "missed, with an error in a change of 13% (15% among films), against a bar of 10% and 69% for predicting no change", "least_change_taken_as_resolved": "17%"}}}, "atoms_in_the_cell": {"Hf": 2, "La": 4, "O": 68, "Si": 9, "Ta": 16}, "density_g_per_cm3": 5.979, "youngs_modulus_gpa": 83.073, "mean_coordination": 5.452, "mean_bond_length_angstrom": 1.998, "formation_energy_ev_per_atom": -3.133, "bulk_modulus_gpa": 60.384, "shear_modulus_gpa": 32.688, "failures": [], "structure_from_the_learned_potential": {"cubic_cell_side_angstrom": 11.325, "positions_angstrom": {"Hf": [[6.871, 10.524, 7.53], [8.475, 6.48, 4.1]], "La": [[3.979, 0.538, 1.613], [9.815, 10.059, 10.562], [9.858, 2.588, 10.687], [4.003, 4.661, 1.971]], "O": [[3.39, 0.355, 6.506], [10.408, 6.416, 4.341], [10.984, 3.764, 5.004], [6.656, 3.895, 6.578], [5.181, 1.931, 5.241], [1.217, 0.434, 7.845], [7.874, 2.069, 4.428], [10.204, 9.773, 8.309], [8.104, 3.559, 1.014], [9.536, 10.389, 3.113], [3.441, 0.434, 9.434], [5.522, 2.483, 1.578], [0.081, 5.655, 6.844], [3.458, 9.549, 0.485], [5.45, 8.419, 10.437], [7.221, 11.037, 3.569], [10.249, 0.58, 0.85], [5.765, 4.948, 0.461], [1.68, 2.851, 6.859], [2.429, 9.633, 8.72], [0.397, 10.174, 6.181], [8.892, 11.16, 6.198], [10.808, 4.07, 8.717], [7.673, 10.639, 0.75], [1.48, 0.744, 1.588], [4.252, 2.941, 7.762], [3.33, 8.444, 2.892], [5.649, 9.258, 1.973], [9.045, 6.438, 8.144], [0.454, 3.019, 0.384], [5.08, 2.961, 10.015], [8.599, 8.383, 1.155], [5.255, 5.359, 8.982], [9.896, 8.073, 6.304], [10.226, 0.794, 9.224], [5.138, 9.964, 8.315], [4.082, 0.118, 3.807], [4.408, 7.025, 1.067], [6.719, 1.335, 7.921], [5.828, 10.824, 5.863], [1.132, 2.917, 2.997], [7.155, 6.621, 10.633], [7.588, 10.6, 9.505], [5.308, 11.078, 10.918], [2.992, 9.405, 5.342], [5.161, 4.367, 3.941], [0.027, 9.482, 0.958], [10.007, 3.519, 2.616], [3.432, 5.237, 10.81], [9.822, 5.222, 10.805], [7.645, 8.144, 3.581], [7.777, 4.529, 3.683], [10.511, 1.305, 3.909], [7.814, 6.497, 5.916], [1.66, 7.88, 7.128], [1.249, 10.08, 3.377], [7.53, 3.62, 9.535], [2.654, 5.551, 8.042], [10.323, 1.999, 6.886], [0.87, 6.776, 9.372], [9.881, 7.617, 10.276], [2.251, 2.92, 9.425], [2.991, 2.744, 1.255], [1.405, 7.634, 4.427], [7.34, 1.493, 10.911], [8.862, 5.869, 1.977], [3.492, 7.582, 9.402], [7.576, 8.678, 7.419]], "Si": [[8.655, 4.276, 2.314], [4.607, 0.371, 5.291], [2.213, 7.078, 8.484], [8.506, 7.475, 7.002], [1.427, 2.386, 1.446], [11.007, 2.863, 3.688], [4.211, 8.562, 1.547], [2.234, 8.963, 3.955], [6.893, 11.269, 10.794]], "Ta": [[2.797, 1.585, 8.178], [3.535, 4.329, 9.191], [11.253, 10.856, 2.084], [10.518, 5.935, 9.183], [0.108, 7.165, 5.737], [5.138, 6.554, 10.53], [7.49, 9.584, 2.363], [4.079, 9.717, 9.801], [6.273, 3.044, 8.296], [8.732, 6.795, 0.183], [8.791, 0.426, 4.405], [10.582, 0.044, 7.527], [6.391, 3.146, 0.098], [0.022, 3.529, 6.867], [2.088, 10.044, 6.89], [6.363, 3.299, 4.837]]}}, "structure_relaxed_by_dft": {"cubic_cell_side_angstrom": 11.266, "positions_angstrom": {"Hf": [[6.819, 10.503, 7.437], [8.578, 6.594, 4.231]], "La": [[4.014, 0.56, 1.564], [9.792, 9.98, 10.535], [9.801, 2.669, 10.753], [3.9, 4.784, 2.084]], "O": [[3.434, 0.395, 6.429], [10.564, 6.412, 4.218], [10.892, 3.834, 4.993], [6.601, 3.926, 6.629], [5.176, 2.012, 5.157], [1.094, 0.209, 7.384], [7.865, 2.129, 4.464], [10.21, 9.732, 8.212], [8.024, 3.687, 1.088], [9.516, 10.353, 3.115], [3.29, 0.358, 9.307], [5.58, 2.391, 1.681], [11.225, 5.78, 6.906], [3.46, 9.518, 0.425], [5.475, 8.363, 10.318], [7.215, 11.09, 3.453], [10.22, 0.588, 0.873], [5.637, 4.903, 0.531], [1.589, 2.802, 6.828], [2.376, 9.483, 8.667], [0.386, 9.281, 6.02], [8.823, 11.13, 6.197], [10.701, 4.076, 8.707], [7.673, 10.563, 0.655], [1.511, 0.782, 1.628], [4.182, 2.829, 7.783], [3.381, 8.462, 2.845], [5.664, 9.285, 1.908], [8.88, 6.409, 8.07], [0.501, 3.063, 0.43], [4.988, 2.872, 10.083], [8.665, 8.389, 1.138], [5.173, 5.199, 9.002], [9.486, 7.813, 5.91], [10.175, 0.851, 9.233], [5.074, 9.921, 8.182], [4.046, 0.162, 3.744], [4.415, 7.03, 1.041], [6.652, 1.361, 7.907], [5.863, 10.843, 5.739], [1.169, 2.961, 3.037], [7.108, 6.523, 10.698], [7.616, 10.605, 9.371], [5.301, 11.043, 10.737], [3.078, 9.355, 5.301], [5.195, 4.477, 3.929], [0.102, 9.448, 0.955], [9.967, 3.485, 2.583], [3.331, 5.214, 10.853], [9.812, 5.238, 10.755], [7.632, 8.143, 3.536], [7.848, 4.595, 3.798], [10.496, 1.325, 3.929], [7.465, 6.374, 5.853], [1.923, 7.632, 7.036], [1.255, 10.014, 3.421], [7.44, 3.636, 9.579], [2.587, 5.31, 8.127], [10.185, 2.087, 6.87], [0.861, 6.817, 9.302], [9.787, 7.595, 10.157], [2.134, 2.744, 9.371], [3.033, 2.795, 1.283], [1.548, 7.494, 4.361], [7.342, 1.517, 10.889], [8.898, 5.935, 2.064], [3.523, 7.458, 9.354], [7.436, 8.626, 7.368]], "Si": [[8.65, 4.352, 2.395], [4.613, 0.446, 5.21], [2.263, 6.877, 8.462], [8.226, 7.342, 6.904], [1.475, 2.424, 1.488], [10.967, 2.894, 3.699], [4.245, 8.571, 1.5], [2.285, 8.89, 3.932], [6.894, 11.243, 10.667]], "Ta": [[2.754, 1.499, 7.976], [3.428, 4.117, 9.363], [11.24, 10.811, 2.105], [10.437, 5.989, 9.053], [0.143, 7.283, 5.66], [5.108, 6.484, 10.472], [7.521, 9.573, 2.323], [4.071, 9.632, 9.701], [6.186, 3.074, 8.32], [8.728, 6.748, 0.224], [8.743, 0.482, 4.387], [10.413, 0.153, 7.558], [6.351, 3.14, 0.197], [11.238, 3.609, 6.864], [2.031, 9.716, 6.83], [6.376, 3.405, 4.852]]}}, "run_times": ["melt and quench on the learned potential PET-MAD-S 1.6 (with VASP's single points, to correct its pressure), 6 runs (98 to 102 atoms): 4,115 to 10,899 s each on 4 vCPUs (AMD EPYC, Intel Xeon).", "r²SCAN+rVV10 relaxation in VASP, 6 runs (98 to 102 atoms): 967 to 5,225 s each on 16 vCPUs (AMD EPYC).", "r²SCAN response to a field in VASP, 4 runs (99 to 102 atoms): 1,750 to 3,023 s each on 16 vCPUs (AMD EPYC, Intel Xeon).", "r²SCAN response to a field in VASP (again, by damped steps, as the Born charges had missed their sum rule), 3 runs (99 to 101 atoms): 2,277 to 6,502 s each on 16 vCPUs (AMD EPYC, Intel Xeon).", "r²SCAN+rVV10 force constants in VASP, 4 runs (99 to 102 atoms): 816 to 1,324 s each on 16 vCPUs (AMD EPYC, Intel Xeon).", "r²SCAN+rVV10 elastic constants in VASP, 6 runs (98 to 102 atoms): 1,120 to 1,623 s each on 16 vCPUs (AMD EPYC, Intel Xeon).", "HSE06 levels in VASP, 4 runs (99 to 102 atoms): 358 to 509 s each on 16 vCPUs (AMD EPYC).", "r²SCAN optical spectrum in VASP, 4 runs (99 to 102 atoms): 691 to 985 s each on 16 vCPUs (AMD EPYC)."]}